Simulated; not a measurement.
{"material": "I4/mmm In(101) on I4/mmm Dy₂O₂Te(101)", "family": "metals on semiconductors and insulators", "design": {"substrate": "Dy2O2Te", "film": "In", "fit": 1}, "method": "One abrupt interface between two stoichiometric slabs in vacuum, at 0 K, with the film strained to the substrate. Indices are on the axes of each space group's standard setting. Each crystal was relaxed beforehand in r²SCAN+rVV10 in VASP. The learned potential PET-MAD ranked its faces and endings, and with D3 chose the arrangement, and but for magnetic metals and some other magnets set the film's thinning and inner displacements and each slab's far face, which DFT holds as they are. r²SCAN+rVV10 in our DFT code (PAW, 480 eV, dipole correction) relaxed up to 6 Å on each side of the interface, and the same atoms of each slab alone, for up to three pairs of endings. The values are those of the pair with the highest work of separation less the cost of its two cuts, which is the potential's less what the bare slabs gain in DFT. Band edges are those of the unstrained bulk crystals in HSE06, plus any spin–orbit shift from r²SCAN in VASP, lined up by the atoms' potentials in each slab's middle, and followed to the interface along any field there.", "check_against_measurements": {"summary": "The barriers were compared with published measurements on 249 pairs, whatever face was measured and with a pair's two barriers related by its measured gap, and were 0.45 eV off for electrons and 0.53 for holes (root mean square), with the largest misses on wide gaps. Their differences between two substrates under one metal beat predicting none, though for electrons only narrowly without the gaps of over 5 eV, but those between two metals on one substrate didn't: they were 0.44 eV off against 0.38, though 70% of those measured at 0.2 eV or more had the right sign. The works were compared with those of 62 pairs, mostly from liquid drops on ceramics or glass and then raised by 28% (the median by which the solid metals' calculated surface energies exceed their liquids' measured surface tensions), and were 0.76 J/m² too high on average, most of all on nitrides, SiC and diamond, and their differences were worse than predicting none (1.04 against 0.54 J/m²). The dipole is unchecked. Where two metals' barriers were calculated to differ by 0.65 eV or more, the measured difference was typically a third of that, so a ranking of metals is the calculation's, and may not hold in real contacts. The 25 electron barriers that were calculated at 0.6 eV or less, with 1.5 eV or more for holes, were 0.5 eV too low on average. About a fifth of the library was added after this comparison: most of its magnets, ordered alloys and semimetals, every crystal of over 24 atoms, and those with Pr, Nd or a noble gas. Eleven electron barriers with those metals, seven of them Cr's, were then 0.77 eV off, or 0.43 without Cr on BN, which was 2.2 eV too low. Three more were stopped unfinished.", "properties": {"electron barrier": {"bar": "missed, with an error in a change of substrate of 0.63 eV, against a bar of 0.40 and 1.31 for predicting no change", "least_change_taken_as_resolved": "0.65 eV"}, "hole barrier": {"bar": "missed, with an error in a change of substrate of 0.80 eV, against a bar of 0.40 and 1.71 for predicting no change", "least_change_taken_as_resolved": "0.8 eV"}}, "failed": {"a barrier's change between two metals on one substrate": "an error of 0.44 eV, against a bar of 0.40 and 0.38 for predicting no change", "work of separation": "an error in a change of 1.04 J/m², against a bar of 0.45 and 0.54 for predicting no change"}}, "warnings": ["The 4f electrons of Dy are held in the core, as for a trivalent atom, by pslibrary's PAW files with an added f projector that was set by agreement with VASP.", "Nothing tests how far the two crystals would react in time, or whether this interface could be grown. Other faces, endings or oxygen contents can give very different values."], "caution": "Some of these results are doubtful; see the notes after them.", "substrate": {"formula": "Dy2O2Te", "space_group": "I4/mmm", "face": "(101)", "cells_in_the_ending": 1, "outer_planes_before_relaxing": "Dy, O at 0.3 Å, Te at 1.3 Å, O at 2.2 Å", "on_the_relaxed_bare_face": "each element's outermost atom lies at a depth of 0.0 Å for Dy, 0.0 Å for O and 0.9 Å for Te", "hse06_gap_eV": 1.67, "r2scan_rvv10_gap_without_spin_orbit_coupling_eV": 1.45, "spin_orbit_coupling_included": true, "bare_ionisation_energy_eV": 3.27, "bare_electron_affinity_eV": 1.61}, "film": {"formula": "In", "space_group": "I4/mmm", "face": "(101)", "cells_in_the_ending": 1, "outer_planes_before_relaxing": "In, In at 2.7 Å", "note": "The lattice lengths are the unstrained crystal's, and the bare levels the strained film's.", "bare_work_function_eV": 4.03}, "fit": "8 cells of In(101) on 3 of Dy₂O₂Te(101), with [12-1] along [1-3-1], in 75.8 Å² and 130 atoms; the film is strained by +1.5% and −2.0% in the plane and +0.7% along its normal", "values": {"electron_barrier_eV": 0.79, "hole_barrier_eV": 0.88, "work_of_separation_J_per_m2": 0.75, "shortest_distance_across_A": 2.39, "interface_dipole_eV": 1.63}, "standard_errors": {}, "definitions": {"electron_barrier_eV": "The substrate's conduction edge less the Fermi level.", "hole_barrier_eV": "The Fermi level less the substrate's valence edge.", "work_of_separation_J_per_m2": "The energy to part the interface into two relaxed slabs, with the film still strained.", "shortest_distance_across_A": "The shortest distance between an atom of the substrate and one of the film.", "interface_dipole_eV": "How far joining raises the film's levels against the substrate's, from where a common vacuum level puts them."}, "search": ["the learned potential PET-MAD, with D3's dispersion, relaxed 32 placings, and has a work of separation of 0.73 J/m² for this one", "Dy₂O₂Te ends, before relaxing and in one cell of its face, in Dy, O at 0.3 Å, Te at 1.3 Å, O at 2.2 Å", "the potential has no spin, and was given Y in place of Dy"], "other_endings": [], "bonding": "shortest distance across 2.39 Å (In–O, the film's atom first); contacts within 1.17 times their covalent radii and 0.7 Å of both atoms' shortest: In–O 2.6 per nm² at 2.39–2.43 Å, In–Dy 7.9 per nm² at 3.28–3.72 Å", "structure": {"cell_A": [[-5.848, -6.484, 0.0], [5.848, -6.484, 0.0], [0.0, 0.0, 48.0]], "symbols": "Dy O Te O Dy Dy O Te O Dy Dy O Te O Dy Dy O Te O Dy Dy O Te O Dy Dy O Te O Dy Dy O Te O Dy Dy O Te O Dy Dy O Te O Dy Dy O Te O Dy Dy O Te O Dy Dy O Te O Dy Dy O Te O Dy Dy O Te O Dy Dy O Te O Dy Dy O Te O Dy Dy O Te O Dy Dy O Te O Dy In In In In In In In In In In In In In In In In In In In In In In In In In In In In In In In In In In In In In In In In", "substrate_atoms": 90, "positions_from_the_learned_potential_A": [[-1.95, -4.91, 6.94], [0.0, -3.95, 6.94], [3.9, -7.24, 7.92], [-1.95, -4.21, 8.92], [-0.0, -3.17, 9.11], [-1.95, -5.84, 10.46], [0.0, -4.75, 10.73], [3.9, -8.28, 11.66], [-1.95, -5.33, 12.59], [-0.0, -4.3, 12.92], [0.0, -0.47, 14.13], [0.0, -5.92, 14.45], [-1.95, -2.97, 15.38], [0.0, -0.02, 16.31], [-0.0, -5.47, 16.64], [0.0, -1.64, 17.85], [3.9, -7.09, 18.17], [-1.95, -4.14, 19.1], [0.0, -1.19, 20.03], [3.9, -6.64, 20.36], [0.0, -2.81, 21.56], [3.9, -8.26, 21.89], [-1.95, -5.3, 22.85], [-0.0, -2.35, 23.76], [3.89, -7.77, 24.05], [-0.0, -3.94, 25.35], [-1.95, -2.9, 25.62], [-1.94, -6.41, 26.55], [0.02, -3.27, 27.53], [-1.93, -2.23, 27.68], [1.95, -4.91, 6.94], [-1.95, -10.44, 6.94], [-3.9, -7.24, 7.92], [1.95, -4.21, 8.92], [-1.95, -9.65, 9.11], [1.95, -5.84, 10.46], [3.9, -4.75, 10.73], [-3.9, -8.28, 11.66], [1.95, -5.33, 12.59], [-1.95, -10.78, 12.92], [-1.95, -6.95, 14.13], [3.9, -5.92, 14.45], [1.95, -2.97, 15.38], [-1.95, -6.5, 16.31], [3.9, -5.47, 16.64], [-1.95, -8.12, 17.85], [-3.9, -7.09, 18.17], [1.95, -4.14, 19.1], [-1.95, -7.68, 20.03], [-3.9, -6.64, 20.36], [-1.95, -9.3, 21.56], [-3.9, -8.26, 21.89], [1.95, -5.3, 22.83], [-1.95, -8.84, 23.75], [-3.9, -7.77, 24.04], [-1.95, -10.45, 25.29], [1.95, -2.91, 25.57], [1.93, -6.42, 26.54], [-1.97, -9.83, 27.5], [1.98, -2.22, 27.61], [0.0, -11.4, 6.94], [1.95, -10.44, 6.94], [-0.0, -7.24, 7.92], [0.0, -10.7, 8.92], [1.95, -9.65, 9.11], [0.0, -12.32, 10.46], [-3.9, -4.75, 10.73], [0.0, -8.28, 11.66], [0.0, -11.82, 12.59], [1.95, -10.78, 12.92], [1.95, -6.95, 14.13], [-3.9, -5.92, 14.45], [0.0, -9.45, 15.38], [1.95, -6.5, 16.31], [-3.9, -5.47, 16.64], [1.95, -8.12, 17.85], [0.0, -7.09, 18.17], [0.0, -10.62, 19.1], [1.95, -7.68, 20.03], [-0.0, -6.64, 20.36], [1.95, -9.3, 21.56], [0.0, -8.26, 21.89], [-0.0, -11.79, 22.86], [1.95, -8.85, 23.76], [0.0, -7.77, 24.04], [1.96, -10.43, 25.35], [-0.0, -9.4, 25.59], [-0.01, -12.85, 26.64], [1.95, -9.78, 27.56], [-0.01, -8.75, 27.64], [-2.31, -4.33, 41.06], [-1.3, -2.72, 38.34], [2.63, -9.2, 35.69], [-2.34, -4.66, 33.04], [-1.71, -6.51, 29.96], [0.61, -9.2, 41.06], [1.62, -7.58, 38.34], [-0.3, -7.58, 35.69], [0.88, -9.17, 33.2], [1.77, -10.97, 29.61], [0.61, -2.71, 41.06], [-4.23, -7.58, 38.34], [-0.3, -1.09, 35.69], [0.6, -2.84, 33.08], [0.52, -4.43, 29.6], [3.54, -7.58, 41.06], [4.55, -5.96, 38.34], [2.63, -5.96, 35.69], [3.61, -7.41, 33.15], [-1.68, -2.75, 30.89], [0.61, -5.95, 41.06], [1.62, -4.34, 38.34], [-0.3, -4.34, 35.69], [0.58, -5.99, 32.94], [1.79, -7.3, 30.39], [-5.23, -5.95, 41.06], [1.62, -10.83, 38.34], [-0.3, -10.82, 35.69], [0.48, -12.29, 32.94], [-4.73, -7.55, 30.58], [3.54, -4.33, 41.06], [-1.3, -9.21, 38.34], [-3.22, -9.2, 35.69], [3.39, -4.37, 32.83], [3.69, -5.09, 29.07], [-2.31, -7.58, 41.06], [-1.3, -5.96, 38.34], [-3.22, -5.96, 35.69], [-2.36, -7.71, 32.97], [-0.71, -9.44, 30.77]], "relaxed_positions_A": [[-1.95, -4.91, 6.94], [0.0, -3.95, 6.94], [3.9, -7.24, 7.92], [-1.95, -4.21, 8.92], [-0.0, -3.17, 9.11], [-1.95, -5.84, 10.46], [0.0, -4.75, 10.73], [3.9, -8.28, 11.66], [-1.95, -5.33, 12.59], [0.0, -4.3, 12.92], [0.0, -0.47, 14.13], [0.0, -5.92, 14.45], [-1.95, -2.97, 15.38], [0.0, -0.02, 16.31], [0.0, -5.47, 16.64], [0.0, -1.64, 17.85], [3.9, -7.09, 18.17], [-1.95, -4.14, 19.1], [0.0, -1.19, 20.03], [3.9, -6.64, 20.36], [0.0, -2.81, 21.56], [3.9, -8.26, 21.89], [-1.95, -5.3, 22.83], [-0.0, -2.35, 23.76], [3.9, -7.77, 24.05], [0.0, -3.93, 25.37], [-1.95, -2.89, 25.61], [-1.93, -6.39, 26.53], [0.02, -3.22, 27.5], [-1.93, -2.2, 27.66], [1.95, -4.91, 6.94], [-1.95, -10.44, 6.94], [-3.9, -7.24, 7.92], [1.95, -4.21, 8.92], [-1.95, -9.65, 9.11], [1.95, -5.84, 10.46], [3.9, -4.75, 10.73], [-3.9, -8.28, 11.66], [1.95, -5.33, 12.59], [-1.95, -10.78, 12.92], [-1.95, -6.95, 14.13], [3.9, -5.92, 14.45], [1.95, -2.97, 15.38], [-1.95, -6.5, 16.31], [3.9, -5.47, 16.64], [-1.95, -8.12, 17.85], [-3.9, -7.09, 18.17], [1.95, -4.14, 19.1], [-1.95, -7.68, 20.03], [-3.9, -6.64, 20.36], [-1.95, -9.3, 21.56], [-3.9, -8.26, 21.89], [1.95, -5.29, 22.8], [-1.95, -8.84, 23.74], [-3.9, -7.76, 24.04], [-1.95, -10.43, 25.33], [1.96, -2.89, 25.57], [1.94, -6.4, 26.47], [-1.97, -9.79, 27.5], [1.98, -2.17, 27.61], [0.0, -11.4, 6.94], [1.95, -10.44, 6.94], [-0.0, -7.24, 7.92], [0.0, -10.7, 8.92], [1.95, -9.65, 9.11], [0.0, -12.32, 10.46], [-3.9, -4.75, 10.73], [0.0, -8.28, 11.66], [0.0, -11.82, 12.59], [1.95, -10.78, 12.92], [1.95, -6.95, 14.13], [-3.9, -5.92, 14.45], [0.0, -9.45, 15.38], [1.95, -6.5, 16.31], [-3.9, -5.47, 16.64], [1.95, -8.12, 17.85], [0.0, -7.09, 18.17], [0.0, -10.62, 19.1], [1.95, -7.68, 20.03], [0.0, -6.64, 20.36], [1.95, -9.3, 21.56], [0.0, -8.26, 21.89], [0.0, -11.79, 22.84], [1.95, -8.85, 23.75], [0.0, -7.78, 24.05], [1.96, -10.42, 25.38], [0.0, -9.38, 25.59], [-0.01, -12.83, 26.6], [1.96, -9.76, 27.55], [-0.01, -8.72, 27.65], [-2.77, -4.55, 41.01], [-1.76, -2.94, 38.3], [2.17, -9.42, 35.65], [-2.58, -4.71, 32.98], [-1.49, -6.5, 30.14], [0.16, -9.41, 41.01], [1.16, -7.8, 38.3], [-0.76, -7.79, 35.65], [0.74, -9.06, 33.14], [1.83, -11.12, 29.56], [0.16, -2.93, 41.01], [-4.69, -7.8, 38.3], [-0.76, -1.31, 35.65], [0.39, -2.88, 33.11], [0.62, -4.31, 29.62], [3.08, -7.79, 41.01], [4.09, -6.18, 38.3], [2.17, -6.17, 35.65], [3.51, -7.42, 33.06], [-1.72, -2.88, 30.86], [0.16, -6.17, 41.01], [1.16, -4.56, 38.3], [-0.76, -4.55, 35.65], [0.48, -5.94, 32.8], [1.76, -7.4, 30.4], [-5.69, -6.17, 41.01], [1.16, -11.04, 38.3], [-0.76, -11.04, 35.65], [0.33, -12.25, 32.9], [-4.71, -7.66, 30.68], [3.08, -4.55, 41.01], [-1.76, -9.42, 38.3], [-3.68, -9.42, 35.65], [3.27, -4.4, 32.79], [3.6, -5.07, 29.09], [-2.77, -7.79, 41.01], [-1.76, -6.18, 38.3], [-3.68, -6.17, 35.65], [-2.49, -7.8, 32.91], [-0.69, -9.62, 30.75]], "largest_force_eV_per_A": 0.059}, "notes_on_the_results": {"known_limit": "Against measurements of liquid metals on crystals with a gap, this method's works of separation did worse than predicting no change. They are those of ideal, clean faces, and can be many times the measured ones, above all on diamond, SiC and nitrides. Where our DFT code holds a lanthanide's 4f shell in the core, it uses pslibrary's PAW files with an added f projector. That projector was set by agreement with VASP, so a repeat in VASP isn't wholly independent. ", "warnings": ["The joined cell has rearranged, moving an atom of In in In by 1.7 Å, and another search could end elsewhere.", "The calculated cell of In differs in shape from its measured one by over 5%, so the fit and the strains may not be the real crystal's.", "In the joined cell, through much of the slab of In, some distances between neighbours have changed by about 0.4 Å beyond any strain, so it may no longer have the structure that is named."]}, "run_times": ["structure search with the learned potential PET-MAD and D3 (130 atoms): 167 s on 16 vCPUs (AMD EPYC).", "r²SCAN+rVV10 potentials and edges of a bulk crystal in our DFT code (5 atoms): 16 s on 16 vCPUs (AMD EPYC).", "HSE06 band edges of a bulk crystal in our DFT code (5 atoms): 61 s on 16 vCPUs (AMD EPYC).", "r²SCAN+rVV10 relaxation of a slab in our DFT code, 3 runs (40 to 130 atoms): 57 to 533 s each on 16 vCPUs (AMD EPYC, Intel Xeon).", "r²SCAN+rVV10 single point of a slab in our DFT code, 3 runs (40 to 130 atoms): 27 to 439 s each on 16 vCPUs (AMD EPYC)."]}